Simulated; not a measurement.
{"formula": "NiSe", "space_group": "P4_2/mnm", "property": "band gap", "method": {"name": "HSE06, without phonons or spin–orbit coupling", "program": "dft", "known_error": "In our tests HSE06 closed several narrow gaps, of up to 0.3 eV, and an optical one of 0.75 eV. A zero can also be false where the real crystal has a lower symmetry."}, "notes": ["The calculation keeps the crystal's symmetry, so it could miss a gap that needs orbitals or charges to order, or atoms to pair."], "values": {"band_gap_eV": 0.0}, "structure": {"cell": {"a": 6.446, "c": 3.61}, "sites": [["Ni", "4f", 0.1372, 0.1372, 0], ["Se", "4g", 0.2097, 0.7903, 0]], "relaxed_in": "r²SCAN", "starting_structure": "a calculated one from the Alexandria database"}, "ground_state": {"method": "r²SCAN", "program": "dft", "energy_above_hull_meV_per_atom": 60, "band_gap_eV": 0.0, "magnetic_order": "none"}, "notes_on_the_results": {"notes": ["The remaining notes are on the crystal's structure and ground state.", "The crystal lies 60 meV per atom above another structure of this formula, a measured one (COD 1538817) in space group P6_3/mmc."]}, "run_times": {"this_property": ["HSE06 single point with band energies (8 atoms, 108 k-points, bands at 5 k-points): 33 s on 16 vCPUs (Intel Xeon).", "HSE06 single point (8 atoms, 108 k-points): 24 s on 16 vCPUs (Intel Xeon).", "Together these used 15 vCPU-minutes."]}}